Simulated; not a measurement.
{"formula": "Ba2SrZn2Ga2", "space_group": "R-3m", "property": "magnetic moments under pressure", "method": {"name": "r²SCAN+rVV10, from cells of slightly less and more volume with the shape and atoms relaxed, at 0 K", "program": "dft", "known_error": "In our tests of r²SCAN on three strongly magnetic metals, the net moment's fall with pressure was within 12% of the measured one in two of them, but three times too small in YFe₂, and in 29 crystals whose d ln m/d ln V was 1 or more, another meta-GGA found no magnetic order in half, and typically differed by a factor of two in the rest."}, "notes": ["Its molecules, chains or layers are only weakly bound to one another, so the modulus, and any slope per GPa, is rough.", "The remaining notes are on the crystal's structure and ground state.", "r²SCAN+rVV10 can give a metal moments that are too large, or that the real one lacks, and can choose the wrong order."], "caution": "Some of these results are doubtful; see the notes after them.", "values": {"log_moment_slope_with_log_volume": null, "hydrostatic_bulk_modulus_GPa": 16.4}, "structure": {"cell": {"a": 4.567, "c": 37.383}, "sites": [["Ba", "6c", 0, 0, 0.1131], ["Sr", "3a", 0, 0, 0], ["Zn", "6c", 0, 0, 0.387], ["Ga", "6c", 0, 0, 0.2775]], "relaxed_in": "r²SCAN+rVV10", "starting_structure": "a calculated one from the Alexandria database"}, "ground_state": {"method": "r²SCAN+rVV10", "program": "dft", "energy_above_hull_meV_per_atom": 24, "magnetic_order": "ferromagnetic", "kind_of_order_is_decided_in_this_method": false}, "notes_on_the_results": {"notes": ["With 2% less and more volume (steps of 0.02 in ln V), and the shape and atoms relaxed, in the same magnetic order, the pressure changes by +0.33 and −0.32 GPa, which is a bulk modulus of 16.4 GPa. Each 1% of volume changes a by −0.01% and c by 1.03%.", "The integral of the spin density's size, which is 0.19 μB per atom, changes by +0.12% when squeezed and by −0.77% when stretched. Those make no single slope, as where the spin state changes. The squeezed side alone gives a d ln m/d ln V of −0.06 and the stretched side −0.39, and neither counts as a result.", "Its elastic constants give a hydrostatic bulk modulus of 14.7 GPa instead, so the modulus and any slopes are rough.", "The remaining notes are on the crystal's structure and ground state.", "The magnetic order is undecided, since no order with opposed spins was tried."]}, "run_times": {"this_property": ["r²SCAN+rVV10 relaxation in a fixed cell, 7 runs (7 atoms, 432 k-points, spin-polarised): from 15 s (1 step) to 28 s (4 steps) on 16 vCPUs (AMD EPYC), summing to 2.7 min."]}}